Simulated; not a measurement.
{"material": "amorphous SiO₂/largely crystalline HfO₂ with an oxide layer of 75% Mo and 25% Dy", "family": "dipole layers between amorphous silica and largely crystalline hafnia", "design": {"dopant": "Mo", "codopant": "Dy", "share": 25}, "added_cations_1e14_per_cm2": {"Dy": 1.81, "Mo": 5.44}, "method": "Learned potentials made this structure. NEP89 quenched the two films, and PET-MAD relaxed them, and then, with every mass set to 25 u, melted the middle of the stack at 5000 K, held it at 3200 K for 4.5 ps, cooled it to 1400 K in 9 ps and then to 100 K, and relaxed it. r²SCAN in our DFT code at 500 eV (PAW, Γ point, dipole correction) then relaxed it for up to 12 steps, towards 0.12 eV/Å. Atoms tagged 0 stayed where the potentials put them, and those tagged 2 moved as one body. The undoped stacks' and crystalline oxides' values were calculated beforehand in our DFT code, with the same PAW files. A threshold shift is the vacuum step of a blank, which is the same stack with a layer of HfO₂, less this stack's. The learned potential is poor for open 4f shells, so it melted Y in place of Dy, and only the DFT relaxation tells the two apart. There Dy is trivalent, with its 4f electrons held in the core, so their levels are left out of the gap.", "check_against_measurements": "This method missed its check: for six elements, differences between mean shifts were 0.32 V off, where 0.25 was allowed and predicting no change gives 0.44. That supports a large change's direction, and not its size. The other quantities are unchecked. Measured with Dy alone, in other stacks: about −0.25 V from a 1 nm cap, of which an unknown share reached the interface (Van Elshocht et al., Journal of Vacuum Science and Technology B 27, 209, 2009). No measured shift was compared for Mo.", "limits": "There is no silicon channel, gate metal or fixed charge, and the layer was put at the interface by hand. The potentials have no explicit long-range electrostatics. PET-MAD's energies favour large dipoles more than r²SCAN's do, so it probably exaggerates differences between layers. The slab's free faces can set its gap. The melt's height is fixed by an assumed volume for each oxide, which the added thickness mostly repeats.", "note": "This is one small glass. Its step scatters from glass to glass by 0.6 to 1.2 V, depending on the layer, so only the mean of many is a prediction. A state's shares are as our DFT code divides it among the atoms, and another division would give other shares.", "caution": "Some of these results are doubtful; see the notes after them.", "zero_of_the_shifts": "The blank only adds HfO₂ to HfO₂, which should shift nothing, yet its vacuum step lies 0.26 ± 0.05 V from that of the stack with no layer, for an unknown cause. So the zero of these shifts is unsure by about that much, and those from the blank were mostly more negative than the measured ones. This layer's mean shift is negative from the blank and positive from the stack with no layer, so the calculation doesn't show which way it moves a threshold.", "threshold_shift_of_all_cells_V": {"mean": -0.153, "standard_error": 0.077, "cells": 123, "mean_from_the_stack_with_no_layer": 0.105}, "r2SCAN": {"vacuum_step_hafnia_less_silica_eV": -1.974, "slab_gap_eV": 2.915, "highest_filled_state_shares": {"O": 0.95, "Si": 0.03, "Hf": 0.0, "Mo": 0.0, "Dy": 0.01}, "lowest_empty_state_shares": {"O": 0.37, "Si": 0.0, "Hf": 0.01, "Mo": 0.61, "Dy": 0.02}, "threshold_shift_V": 0.403, "largest_force_left_eV_per_angstrom": 0.099, "dopants": {"Dy": {"effective_coordination_number": 4.98, "oxygen_bond_angstrom": 2.249, "share_of_its_oxygens_on_Si": 0.08, "share_of_its_oxygens_on_Hf": 0.33}, "Mo": {"effective_coordination_number": 3.79, "oxygen_bond_angstrom": 1.767, "share_of_its_oxygens_on_Si": 0.05, "share_of_its_oxygens_on_Hf": 0.32}}, "Si_O_Si_bridges": 47, "oxygens_on_one_Si": 2, "O_O_bonds": 0}, "structure_from_the_learned_potentials": {"cell_angstrom": [10.5, 10.5, 30.0], "elements": "O Si Si O O Si Si O O Si O O O O O O Si Si O O O O O Si O O O O O Si O O Si Si Si O O O O O Si O Si O O Si O Si O O O O O O Si Si Si O Si O Si O O O O O Si Si Si O O O O O O O Hf O O Hf Hf O Hf O Hf O O Hf O O O Hf O O Hf O Hf O O Hf O O O O Hf O O O Hf Hf O O O Hf O Hf O Hf O O O Hf O Hf O Hf O O O Hf O O Hf O O Hf O Hf O O O Hf O O Mo O Dy O O O O O O O O O O Mo O O O Mo O Mo O O O Dy Mo O O Mo O", "tags": "01110110100100100000110011110000010110001101001101000110001101001101100012212112121121211212222111121122221221122221211121122112121112212211212211111111111111111111111111111", "positions_angstrom": [[3.617, 1.126, 7.141], [0.259, 1.046, 11.513], [7.948, 0.838, 11.562], [7.968, 0.932, 9.942], [2.63, 7.328, 5.314], [6.966, 5.73, 11.412], [3.062, 1.492, 11.212], [6.095, 4.151, 5.552], [7.262, 7.088, 12.307], [1.507, 3.139, 5.937], [9.418, 0.23, 5.768], [2.142, 8.449, 9.762], [2.141, 4.634, 5.698], [0.182, 6.115, 5.76], [6.064, 2.916, 9.932], [10.441, 2.784, 5.605], [6.279, 2.517, 5.742], [1.749, 6.162, 6.09], [7.219, 9.412, 6.62], [8.988, 1.961, 7.691], [0.506, 10.156, 12.265], [9.324, 1.55, 12.113], [2.459, 2.173, 5.041], [8.832, 9.543, 6.721], [6.301, 4.376, 12.076], [4.456, 8.248, 10.917], [8.726, 7.944, 10.325], [2.05, 8.144, 12.319], [9.32, 8.074, 6.325], [2.61, 7.685, 8.41], [4.846, 8.746, 6.081], [6.202, 2.205, 7.341], [6.778, 5.261, 6.542], [8.373, 8.235, 11.9], [9.443, 6.507, 6.696], [0.049, 0.927, 9.896], [6.738, 1.727, 12.173], [1.699, 2.822, 7.532], [9.465, 6.393, 8.328], [7.808, 2.2, 5.29], [0.673, 8.729, 13.023], [5.934, 6.204, 10.273], [3.26, 8.761, 5.858], [0.47, 4.48, 12.903], [5.09, 1.649, 5.025], [9.194, 1.832, 6.066], [2.952, 1.62, 9.616], [2.943, 8.823, 11.143], [9.324, 9.931, 8.22], [8.376, 5.375, 10.644], [3.969, 6.852, 8.724], [2.619, 8.9, 7.336], [6.53, 4.688, 8.042], [1.591, 1.967, 11.806], [5.805, 2.904, 11.52], [3.077, 2.262, 8.168], [6.088, 8.315, 6.987], [6.265, 6.781, 6.497], [9.322, 6.5, 9.908], [0.324, 6.309, 10.538], [3.602, 1.123, 5.51], [4.268, 2.412, 11.813], [8.343, 5.433, 6.197], [1.749, 6.509, 7.698], [7.85, 9.773, 12.011], [9.751, 7.958, 12.705], [5.746, 3.326, 8.419], [9.234, 0.883, 8.923], [5.129, 7.439, 9.677], [5.972, 8.356, 8.62], [3.092, 10.142, 5.008], [4.138, 3.494, 8.268], [9.436, 9.748, 21.095], [0.283, 7.921, 22.969], [0.332, 9.672, 24.924], [9.203, 7.87, 19.325], [1.697, 9.671, 23.449], [5.945, 7.881, 16.599], [6.954, 0.934, 19.535], [6.946, 2.664, 23.467], [0.05, 7.934, 20.89], [5.535, 0.919, 22.979], [7.879, 2.899, 19.379], [2.951, 0.767, 15.575], [9.538, 4.415, 24.559], [4.145, 6.253, 21.096], [8.39, 9.668, 24.989], [10.497, 4.386, 20.84], [8.118, 2.472, 17.536], [8.057, 4.414, 23.181], [9.805, 0.423, 18.928], [6.946, 6.165, 23.467], [3.133, 9.669, 24.983], [8.392, 6.168, 24.989], [1.697, 2.67, 23.446], [6.705, 9.597, 21.336], [5.313, 7.91, 20.807], [7.623, 9.64, 14.874], [1.86, 0.87, 19.463], [6.949, 9.666, 23.463], [1.49, 9.624, 21.277], [4.238, 9.729, 20.714], [5.576, 2.664, 24.94], [5.531, 4.414, 22.981], [1.696, 6.171, 23.449], [2.812, 7.921, 23.165], [9.124, 4.597, 19.305], [8.061, 7.916, 23.176], [9.536, 7.917, 24.559], [5.245, 4.403, 20.821], [6.613, 4.552, 19.362], [5.532, 7.91, 22.98], [8.391, 2.664, 24.992], [9.538, 0.917, 24.558], [5.577, 6.162, 24.94], [2.715, 9.492, 19.386], [0.281, 4.419, 22.967], [5.503, 0.935, 20.909], [4.047, 7.706, 18.945], [9.352, 2.966, 14.902], [0.333, 2.67, 24.925], [2.585, 2.889, 19.274], [6.616, 2.752, 21.328], [4.279, 4.418, 24.561], [5.576, 9.666, 24.93], [2.637, 6.137, 19.656], [1.391, 6.149, 21.318], [2.815, 0.918, 23.163], [9.451, 2.5, 20.694], [4.28, 7.917, 24.561], [3.842, 4.522, 19.347], [6.656, 6.176, 21.345], [0.264, 0.896, 20.863], [2.81, 4.423, 23.165], [0.332, 6.168, 24.925], [7.995, 9.598, 19.653], [0.286, 0.924, 22.967], [4.281, 0.917, 24.56], [5.754, 1.237, 15.873], [1.435, 2.706, 21.257], [8.063, 0.916, 23.172], [7.992, 6.214, 19.799], [3.134, 2.669, 24.976], [3.134, 6.171, 24.98], [4.188, 1.058, 16.701], [9.386, 6.186, 21.243], [7.956, 1.437, 15.771], [1.097, 2.287, 17.549], [0.276, 5.504, 15.627], [8.46, 5.42, 14.052], [6.74, 7.912, 19.392], [2.643, 4.646, 10.818], [3.2, 10.401, 11.478], [4.746, 5.512, 16.364], [9.962, 0.452, 16.109], [8.967, 7.595, 16.413], [4.128, 10.293, 17.994], [0.973, 4.66, 11.09], [0.814, 8.679, 14.596], [0.21, 3.603, 10.019], [3.294, 7.804, 15.643], [4.127, 6.978, 16.909], [4.175, 2.389, 20.546], [0.45, 0.66, 17.514], [1.455, 7.887, 19.421], [1.478, 9.647, 17.494], [3.759, 2.536, 17.608], [0.885, 7.567, 16.333], [9.875, 4.58, 14.414], [2.462, 6.346, 17.55], [1.331, 4.493, 19.337], [7.556, 8.64, 16.29], [7.744, 9.897, 17.539]]}, "structure_after_r2SCAN": {"cell_angstrom": [10.5, 10.5, 30.0], "elements": "O Si Si O O Si Si O O Si O O O O O O Si Si O O O O O Si O O O O O Si O O Si Si Si O O O O O Si O Si O O Si O Si O O O O O O Si Si Si O Si O Si O O O O O Si Si Si O O O O O O O Hf O O Hf Hf O Hf O Hf O O Hf O O O Hf O O Hf O Hf O O Hf O O O O Hf O O O Hf Hf O O O Hf O Hf O Hf O O O Hf O Hf O Hf O O O Hf O O Hf O O Hf O Hf O O O Hf O O Mo O Dy O O O O O O O O O O Mo O O O Mo O Mo O O O Dy Mo O O Mo O", "tags": "01110110100100100000110011110000010110001101001101000110001101001101100012212112121121211212222111121122221221122221211121122112121112212211212211111111111111111111111111111", "positions_angstrom": [[3.617, 1.126, 7.141], [0.282, 1.044, 11.523], [7.974, 0.82, 11.584], [7.991, 0.91, 9.965], [2.63, 7.328, 5.314], [7.004, 5.729, 11.41], [3.079, 1.506, 11.212], [6.095, 4.151, 5.552], [7.352, 7.049, 12.343], [1.507, 3.139, 5.937], [9.418, 0.23, 5.768], [2.158, 8.462, 9.762], [2.141, 4.634, 5.698], [0.182, 6.115, 5.76], [6.081, 2.916, 9.928], [10.441, 2.784, 5.605], [6.279, 2.517, 5.742], [1.749, 6.162, 6.09], [7.219, 9.412, 6.62], [8.988, 1.961, 7.691], [0.557, 10.171, 12.302], [9.35, 1.538, 12.138], [2.459, 2.173, 5.041], [8.832, 9.543, 6.721], [6.349, 4.37, 12.073], [4.475, 8.253, 10.911], [8.8, 7.951, 10.374], [2.096, 8.145, 12.313], [9.32, 8.074, 6.325], [2.61, 7.685, 8.41], [4.846, 8.746, 6.081], [6.202, 2.205, 7.341], [6.778, 5.261, 6.542], [8.445, 8.226, 11.951], [9.443, 6.507, 6.696], [0.06, 0.912, 9.91], [6.756, 1.714, 12.16], [1.699, 2.822, 7.532], [9.465, 6.393, 8.328], [7.808, 2.2, 5.29], [0.754, 8.747, 13.055], [5.962, 6.226, 10.291], [3.26, 8.761, 5.858], [0.454, 4.557, 12.908], [5.09, 1.649, 5.025], [9.194, 1.832, 6.066], [2.95, 1.629, 9.619], [2.971, 8.839, 11.133], [9.324, 9.931, 8.22], [8.408, 5.378, 10.632], [3.969, 6.852, 8.724], [2.619, 8.9, 7.336], [6.53, 4.688, 8.042], [1.61, 1.975, 11.816], [5.834, 2.898, 11.515], [3.077, 2.262, 8.168], [6.088, 8.315, 6.987], [6.265, 6.781, 6.497], [9.356, 6.505, 9.907], [0.368, 6.304, 10.514], [3.602, 1.123, 5.51], [4.292, 2.419, 11.812], [8.343, 5.433, 6.197], [1.749, 6.509, 7.698], [7.893, 9.757, 12.065], [9.822, 7.98, 12.775], [5.746, 3.326, 8.419], [9.243, 0.88, 8.927], [5.137, 7.438, 9.673], [5.972, 8.356, 8.62], [3.092, 10.142, 5.008], [4.138, 3.494, 8.268], [9.989, 9.852, 21.287], [0.833, 8.009, 23.168], [0.882, 9.76, 25.123], [9.76, 7.968, 19.546], [2.248, 9.758, 23.648], [6.435, 7.988, 16.779], [7.504, 1.015, 19.752], [7.496, 2.752, 23.666], [0.609, 8.028, 21.095], [6.085, 1.006, 23.178], [8.424, 2.988, 19.597], [3.335, 0.956, 15.79], [10.088, 4.502, 24.758], [4.701, 6.34, 21.277], [8.94, 9.756, 25.188], [11.055, 4.469, 21.033], [8.582, 2.548, 17.754], [8.608, 4.501, 23.38], [10.357, 0.534, 19.104], [7.496, 6.252, 23.666], [3.683, 9.756, 25.182], [8.942, 6.256, 25.188], [2.247, 2.757, 23.645], [7.256, 9.679, 21.536], [5.87, 7.995, 20.988], [8.154, 9.689, 15.074], [2.425, 0.925, 19.642], [7.5, 9.754, 23.662], [2.043, 9.713, 21.485], [4.807, 9.83, 20.827], [6.126, 2.752, 25.138], [6.081, 4.501, 23.18], [2.246, 6.258, 23.648], [3.362, 8.009, 23.364], [9.674, 4.678, 19.512], [8.611, 8.004, 23.374], [10.086, 8.004, 24.758], [5.792, 4.487, 21.014], [7.159, 4.641, 19.57], [6.082, 7.997, 23.179], [8.941, 2.751, 25.191], [10.088, 1.005, 24.757], [6.127, 6.25, 25.139], [3.264, 9.555, 19.524], [0.831, 4.507, 23.166], [6.054, 1.019, 21.117], [4.594, 7.767, 19.12], [9.579, 3.16, 15.086], [0.884, 2.758, 25.124], [3.141, 2.962, 19.476], [7.176, 2.841, 21.526], [4.829, 4.506, 24.76], [6.126, 9.754, 25.129], [3.186, 6.215, 19.836], [1.953, 6.226, 21.515], [3.365, 1.006, 23.362], [10.019, 2.579, 20.887], [4.83, 8.005, 24.76], [4.391, 4.595, 19.534], [7.214, 6.276, 21.539], [0.831, 0.971, 21.054], [3.361, 4.51, 23.364], [0.882, 6.256, 25.124], [8.549, 9.692, 19.848], [0.836, 1.012, 23.166], [4.831, 1.004, 24.758], [6.212, 1.24, 15.961], [2.002, 2.785, 21.445], [8.613, 1.004, 23.371], [8.556, 6.302, 20.002], [3.684, 2.757, 25.175], [3.684, 6.259, 25.179], [4.669, 1.099, 16.836], [9.944, 6.269, 21.441], [8.423, 1.498, 15.997], [1.68, 2.395, 17.792], [0.733, 5.615, 15.654], [8.729, 5.703, 14.415], [7.295, 8.005, 19.578], [2.657, 4.61, 10.834], [3.224, 10.413, 11.473], [5.201, 5.674, 16.437], [10.508, 0.65, 16.29], [9.503, 7.704, 16.676], [4.603, 10.237, 18.023], [0.986, 4.655, 11.089], [1.009, 8.696, 14.621], [0.218, 3.576, 10.045], [3.726, 7.963, 15.798], [4.597, 7.119, 17.043], [4.735, 2.481, 20.764], [1.006, 0.771, 17.696], [2.018, 7.97, 19.645], [1.939, 9.696, 17.664], [4.397, 2.518, 17.88], [1.38, 7.653, 16.38], [10.12, 4.761, 14.56], [2.962, 6.467, 17.717], [1.884, 4.574, 19.532], [8.07, 8.712, 16.498], [8.267, 9.999, 17.724]]}, "notes_on_the_results": {"known_limit": "Where our DFT code holds a lanthanide's 4f shell in the core, it uses pslibrary's PAW files with an added f projector. That projector was set by agreement with VASP, so a repeat in VASP isn't wholly independent. "}, "run_times": ["melt and quench of 2 cells with the learned potential PET-MAD, 64 runs (173 atoms): 3,286 to 8,444 s each on 4 vCPUs (AMD EPYC, Intel Xeon).", "r²SCAN relaxation in our DFT code, 126 runs (173 atoms): 131 to 970 s each on 16 vCPUs (AMD EPYC, Intel Xeon).", "HSE06 single point in our DFT code, 4 runs (173 atoms): 811 to 1,374 s each on 16 vCPUs (AMD EPYC, Intel Xeon)."]}